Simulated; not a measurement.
{"formula": "PdPtAgSn", "space_group": "F-43m", "property": "relaxed structure and formation energy", "method": {"name": "r²SCAN", "program": "our DFT code", "known_error": "On alloys and other crystals with few anions or none in our tests, it missed measured formation enthalpies by 0.05 eV per atom and volumes by 1.5% on average. Its competing phases and elements may have used any of our builds. Put on one zero, their energies agreed within 0.13 meV per atom in nine of ten, but about one magnetic run in fifty ended in another state."}, "notes": ["A learned potential took the relaxation's first steps, and DFT finished it. No distortion of lower symmetry was looked for, except any that an order of spins or orbitals brings, so the crystal may be unstable against one.", "The values with spin–orbit coupling rest on a further run, with no atom moved. All the others leave it out. In our tests on six compounds, our DFT code and VASP differed by 0.01 eV per atom on average in the coupling's effect on the formation energy.", "The hull is built from a list of measured and predicted phases of these elements, in the same method. Most of those were relaxed by a learned potential and then loosely by DFT, which in a few left the potential's cell as it was.", "In our tests the cohesive energies of 22 transition metals missed by 0.4 eV per atom on average, and a compound carries its elements' errors in proportion.", "The states at the Fermi level are averaged over about 0.1 eV.", "The formation energy is relative to fcc Pd (ferromagnetic in r²SCAN, unlike the real metal; the moments lower that metal by about 10 meV per Pd atom), fcc Pt, fcc Ag and grey Sn.", "Our list of phases has no other structure of this formula, so none was compared.", "r²SCAN puts grey tin, the reference for Sn, about 0.1 eV per atom too far below white tin, the metal (against the real difference in Mehl et al., arXiv:2010.07168). So a metal's formation energy can be about 0.1 eV too high for each Sn atom, as our fit to measured intermetallics also finds, with a wide scatter. That changes its energy above the hull only where elemental Sn is a competing phase."], "structure": {"cell": {"a": 6.456}, "sites": [["Pd", "4a", 0, 0, 0], ["Pt", "4b", 0.5, 0.5, 0.5], ["Ag", "4c", 0.25, 0.25, 0.25], ["Sn", "4d", 0.75, 0.75, 0.75]], "relaxed_in": "r²SCAN", "before_relaxation": {"source": "a calculated one from the Alexandria database", "space_group": "F-43m", "cell": {"a": 6.515}, "sites": [["Pd", "4a", 0, 0, 0], ["Pt", "4b", 0.5, 0.5, 0.5], ["Ag", "4c", 0.25, 0.25, 0.25], ["Sn", "4d", 0.75, 0.75, 0.75]]}}, "values": {"formation_energy_eV_per_atom": -0.33, "energy_above_hull_meV_per_atom": 62, "cohesive_energy_eV_per_atom": 4.31, "band_gap_eV": 0.0, "states_at_fermi_level_per_eV_per_atom": 0.37, "unenhanced_sommerfeld_coefficient_mJ_per_K2_per_mol_of_atoms": 0.87, "density_g_per_cm3": 13.04, "volume_Å3_per_atom": 16.82, "magnetic_order": "none", "formation_energy_with_spin_orbit_eV_per_atom": -0.305, "band_gap_with_spin_orbit_eV": 0.0, "states_at_fermi_level_with_spin_orbit_per_eV_per_atom": 0.38, "dimensions_of_bonding": 3, "is_polar": false, "nearest_neighbours_Å": {"Pd–Ag": 2.8, "Pd–Sn": 2.8, "Pt–Ag": 2.8}, "neighbours": {"Pd": "4 Ag at 2.80 Å, 4 Sn at 2.80 Å and 6 Pt at 3.23 Å", "Pt": "4 Ag at 2.80 Å, 4 Sn at 2.80 Å and 6 Pd at 3.23 Å", "Ag": "4 Pd at 2.80 Å, 4 Pt at 2.80 Å and 6 Sn at 3.23 Å", "Sn": "4 Pd at 2.80 Å, 4 Pt at 2.80 Å and 6 Ag at 3.23 Å"}, "lowest_mixture_of_other_formulas": [{"formula": "Pd2PtSn", "space_group": "P4/mmm", "share_of_atoms": 0.5, "formation_energy_eV_per_atom": -0.481, "structure_is_from": "Alexandria"}, {"formula": "PtSn", "space_group": "P6_3/mmc", "share_of_atoms": 0.25, "formation_energy_eV_per_atom": -0.607, "structure_is_from": "the Materials Project"}, {"formula": "Ag", "share_of_atoms": 0.25}], "energy_above_that_mixture_meV_per_atom": 62}, "notes_on_the_results": {"notes": ["No lower state came from starting with parallel spins."]}, "run_times": {"relaxation_and_ground_state": ["The learned potential PET-MAD, first guess at the structure, which DFT may not use (4 atoms): 13 s on 4 vCPUs (AMD EPYC).", "Our DFT code, r²SCAN single point, 4 runs (4 atoms): from 6 s (8×8×8 k-mesh, light settings) to 9 s (8×8×8 k-mesh, spin-polarised, light settings) on 4 vCPUs (AMD EPYC), summing to 31 s.", "Our DFT code, r²SCAN relaxation, 2 runs (4 atoms): 11 s (8×8×8 k-mesh, 5 steps) and 17 s (15×15×15 k-mesh, 4 steps) on 4 vCPUs (AMD EPYC).", "Our DFT code, r²SCAN single point with band energies (4 atoms, 9×9×9 k-mesh, bands at 132 k-points): 14 s on 4 vCPUs (AMD EPYC).", "Our DFT code, r²SCAN single point with density of states (4 atoms, 13×13×13 k-mesh): 14 s on 4 vCPUs (AMD EPYC).", "Our DFT code, r²SCAN+SOC single point with density of states (4 atoms, 13×13×13 k-mesh): 13 s on 16 vCPUs (AMD EPYC).", "Together these used 10 vCPU-minutes."]}}